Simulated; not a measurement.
{"material": "amorphous Hf₆₇Al₁₈La₁₅ oxide", "nominal_atomic_percent": {"Al": 6.35, "Hf": 23.63, "La": 5.29, "O": 64.73}, "how_its_cells_were_made": "The learned potential PET-MAD-S 1.6 cooled 6 melts of about 102 atoms (starting temperature 4200 to 4500 K) at 92 to 99 K/ps, with its pressure corrected to DFT's, to 45% of their starting temperature, and then to 300 K in a few ps. VASP, in r²SCAN+rVV10 without spin, then relaxed each glass's atoms and volume at 0 K. Springs kept the hot anions from pairing. So fast a quench leaves more disorder than a real glass has, and the composition may really crystallise or unmix.", "cell": "Number 1 of 6. One cell's values scatter about the glass's.", "atoms_in_the_cell": {"Al": 7, "Hf": 24, "La": 5, "O": 66}, "structure": {"method": "A learned potential's quench, last relaxed in r²SCAN+rVV10 by our DFT code.", "cubic_cell_side_angstrom": 10.779, "positions_angstrom": {"Al": [[5.05, 0.06, 9.43], [0.97, 2.36, 4.44], [4.42, 6.24, 8.45], [3.29, 0.83, 7.51], [5.71, 5.38, 4.84], [10.02, 8.36, 8.63], [2.48, 4.86, 4.36]], "Hf": [[3.53, 5.67, 1.05], [6.85, 5.84, 2.21], [1.68, 8.29, 3.11], [5.46, 2.67, 2.04], [6.9, 0.13, 4.55], [9.04, 8.31, 1.65], [2.82, 0.42, 0.57], [3.33, 0.36, 3.76], [8.14, 10.6, 7.54], [7.07, 4.88, 7.67], [10.02, 10.77, 3.69], [4.13, 3.1, 9.39], [10.11, 5.62, 3.38], [8.36, 2.93, 5.54], [7.35, 7.78, 9.81], [0.53, 10.18, 6.43], [1.16, 6.97, 6.36], [0.89, 3.13, 7.23], [8.75, 2.73, 2.28], [4.5, 2.8, 5.62], [1.3, 3.4, 1.85], [1.26, 5.35, 9.35], [7.46, 1.74, 10.11], [8.77, 4.62, 10.5]], "La": [[2.79, 8.57, 9.19], [4.58, 8.57, 5.98], [8.44, 7.85, 5.45], [5.06, 8.72, 1.98], [10.45, 0.38, 10.4]], "O": [[4.48, 2.25, 7.53], [5.41, 1.87, 4.05], [8.18, 9.56, 3.57], [10.41, 2.56, 5.73], [2.26, 3.58, 8.79], [2.2, 3.22, 5.71], [5.54, 7.51, 8.94], [10.62, 1.96, 2.88], [5.43, 6.44, 0.98], [10.1, 4.31, 1.63], [1.48, 1.11, 7.42], [7.07, 1.58, 1.57], [0.82, 4.19, 3.84], [1.03, 5.18, 7.23], [8.29, 6.43, 0.64], [9.16, 2.35, 0.3], [10.39, 4.29, 9.41], [8.63, 4.13, 3.86], [3.07, 9.09, 4.32], [3.24, 6.17, 9.79], [2.41, 2.2, 3.32], [8.74, 4.13, 7.02], [6.49, 6.33, 6.27], [2.0, 6.6, 4.51], [0.67, 7.27, 8.98], [4.07, 4.78, 5.18], [6.36, 3.82, 5.82], [7.38, 4.06, 1.29], [7.13, 8.65, 0.94], [0.03, 7.23, 2.26], [3.35, 6.86, 7.22], [1.55, 9.93, 10.45], [2.95, 4.64, 2.66], [8.23, 8.53, 8.1], [10.31, 10.11, 8.28], [4.36, 3.73, 0.57], [10.37, 8.15, 6.83], [7.36, 3.58, 9.38], [2.01, 8.94, 6.85], [6.81, 10.59, 9.23], [7.3, 1.32, 6.28], [2.98, 7.48, 1.72], [9.39, 8.57, 10.36], [5.84, 4.37, 3.22], [5.25, 10.09, 3.84], [4.29, 10.14, 7.92], [2.21, 10.15, 2.26], [1.03, 0.56, 4.74], [3.64, 0.81, 5.71], [5.1, 4.65, 8.41], [10.26, 6.26, 5.21], [4.34, 9.82, 10.7], [5.46, 1.71, 10.16], [3.3, 1.1, 9.4], [8.4, 1.44, 3.9], [10.01, 10.1, 1.79], [0.19, 9.03, 4.36], [1.66, 4.88, 0.5], [9.34, 10.48, 5.8], [5.78, 6.87, 3.77], [8.06, 6.03, 9.0], [1.46, 1.89, 0.55], [8.42, 6.83, 3.15], [8.81, 1.32, 8.69], [4.24, 1.02, 1.92], [6.77, 9.6, 6.08]]}}, "density": {"method": "The volume that VASP's r²SCAN+rVV10 gave after the learned potential's quench.", "known_error": "It was 4% from the measured density (root mean square) in 45 oxide glasses and dense films.", "g_per_cm3": 8.25}, "thermal_conductivity": {"method": "Calculated by the harmonic theory of Allen and Feldman, in r²SCAN+rVV10 without spin, by our plane-wave PAW DFT code. That relaxed the cell's atoms again at its volume, to 0.003 eV/Å, and found its force constants by perturbation theory, at 500 eV and Γ. They were interpolated to 4×4×4 wavevectors, with the long-ranged forces of the Born charges. A mode's diffusivity sums its couplings to the others by the heat flux, and we gave that sum's delta function a Gaussian's standard deviation of 1.2 meV, which is four spacings of the lower half of the modes. The modes have Bose–Einstein statistics, and the structure is frozen at every temperature. Anharmonicity, the long free paths of sound waves, any electrons' heat and a film's interfaces are left out.", "known_error": "It usually reads low, and it failed its check on films. For about 55 bulk oxide glasses at room temperature, it gave a median 0.8 of the measured value, and 0.65 to 1.1 for eight in ten. About a quarter of those were measured as diffusivities, which we multiplied by our own heat capacities. For 19 oxide and nitride films the median was 0.8 too, but that range was 0.5 to 1.6, and it predicted the changes between one laboratory's films no better than assuming none. In–Zn and In–Ga–Zn oxides read 0.45 to 0.75, and no oxide of Hf or Zr could be checked. Other temperatures are nearly unchecked, and the cold values can be much lower still, as Si₃N₄'s was at 100 K.", "at_300_k_w_per_m_k": 0.815, "along_x_y_and_z_at_300_k_w_per_m_k": [0.79, 0.801, 0.856], "by_temperature_w_per_m_k": {"100 K": 0.385, "150 K": 0.539, "200 K": 0.66, "250 K": 0.75, "300 K": 0.815, "400 K": 0.898, "500 K": 0.944, "600 K": 0.971}}, "dielectric_response": {"method": "Perturbation theory in r²SCAN+rVV10 by our DFT code, on a shifted 2×2×2 mesh, with the ions' part from the harmonic modes at Γ. One soft mode can dominate that part in a cell.", "known_error": "These weren't themselves checked against measurements. In 356 oxide cells both constants were a median 2% above those of a method in VASP, whose static constant erred by about 25% against measured oxides. That one was 1.6 to 1.8 times too high for five of nine films with much La or Zr, and only 0.4 to 0.6 of the four highest measured constants, those of Nb₂O₅, SrTa₂O₆, LaLuO₃ and a bismuth borate.", "electronic_dielectric_constant": 4.18, "static_dielectric_constant": 18.3, "mean_born_charges_e": {"Al": 2.98, "Hf": 4.91, "La": 4.28, "O": -2.43}}, "run_times": ["r²SCAN+rVV10 relaxation, perturbation theory with a field and Allen–Feldman sums in our DFT code (102 atoms): 832 s on 16 vCPUs (AMD EPYC)."]}